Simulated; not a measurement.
{"formula": "Dy4RhIn", "space_group": "F-43m", "property": "electron–phonon coupling and superconductivity", "method": {"name": "An attempt at harmonic phonons and their coupling to the electrons by linear response in r²SCAN, without spin–orbit coupling, and then at the isotropic Eliashberg equations, with an assumed μ* of 0.13, the conventional value (arXiv:cond-mat/9604124), which we take at the phonons' root mean square energy", "program": "our DFT code", "known_error": "In our tests on 39 superconductors it gave 0.3 to 5.5 times the measured transition temperature, and typically 1.3 times, on 20 its λ was typically 1.5 times the value inferred from experiment, and a few metals that hardly superconduct, or don't, got transitions of up to 12 K, but no crystal in those tests has 4f moments. Those runs had passed the checks that this one failed."}, "notes": ["Our DFT code relaxed the crystal again in r²SCAN, where its volume is the same. Linear response gave its harmonic phonons and their coupling to the electrons, on a mesh that stands for a supercell 14 Å wide. The electrons' smearing of 0.4 eV, with which the phonons were calculated, can hide a weak charge-density wave. For the sums over the Fermi surface, the phonons and their coupling were interpolated onto a much denser mesh.", "The 4f moments of Dy, which would break the pairs and could remove any transition, are left out.", "The remaining notes are on the crystal's structure and ground state.", "Dy is calculated as trivalent, with its 4f electrons held in the core, so their moment and levels are left out. Its PAW file is pslibrary's, regenerated with an added f projector that was set by agreement with VASP."], "caution": "Some of these results are doubtful; see the notes after them.", "values": {"electron_phonon_coupling_lambda": null, "superconducting_temperature_without_4f_moments_K": null}, "structure": {"cell": {"a": 13.578}, "sites": [["Dy", "16e", 0.0992, 0.0992, 0.0992], ["Dy", "24f", 0.3115, 0, 0], ["Dy", "24g", 0.5606, 0.25, 0.25], ["Rh", "16e", 0.8922, 0.8922, 0.8922], ["In", "16e", 0.3327, 0.3327, 0.3327]], "relaxed_in": "r²SCAN", "starting_structure": "a calculated one from the Materials Project"}, "ground_state": {"method": "r²SCAN", "program": "our DFT code", "energy_above_hull_meV_per_atom": 0, "magnetic_order_without_4f_moments": "none"}, "notes_on_the_results": {"notes": ["No value is given. It is a semimetal or a poor metal, with a plasma energy of 1.3 eV in r²SCAN, whose few carriers depend too much on the functional and the mesh.", "The run's numbers follow all the same. They may be far off.", "Coupling: λ = 0.28, with 0.44 states per eV per atom at r²SCAN's Fermi level. The density of states is averaged over much less than 0.1 eV, and a mean over that range differs from it. The phonons that couple have a logarithmic mean of 8.8 meV and a root mean square of 10.4 meV, so λ⟨ω²⟩ = 30 meV². That product goes inversely as the mass of the atoms that move, so it weighs light atoms most, and compares the strength of scattering only between crystals of like masses. The highest phonon is 19.0 meV.", "Phonons under 8.8 meV give half of λ. By wavevector, the 47% of the zone that couples most strongly gives half. The three lowest of the 72 branches give 13%. By the atoms that move, Dy gives 0.21, Rh gives 0.04 and In gives 0.03.", "Transition: the isotropic Eliashberg equations give none down to 0.1 K with an assumed repulsion of μ* = 0.13, or even 0.10.", "The coupling makes the electrons 1 + λ = 1.28 times as heavy, and with that their heat capacity over the temperature is γ = 7.90 mJ/(mol K²) per formula unit. The bands alone give a plasma energy of E = 1.3 eV and a Fermi speed of v = 0.20 × 10⁶ m/s, in the mean over directions. With no isotropic transition, no gap, penetration depth or coherence length is given.", "With an eighth of the points on the mesh for the Fermi surface, λ comes out 3% higher. The density of states on the mesh for the Fermi surface is 4% below the converged one, so λ is probably about as much too low. The figure that is given for the states at the Fermi level is the converged one, and not the mesh's. The phonons' own mesh wasn't refined. At q = (0.5, 0.5, 0.5) in the reciprocal axes of the cell that is given, where a distortion would double the primitive cell, the phonons are merely interpolated, so an instability there could be missed."]}, "run_times": {"this_property": ["Our DFT code, r²SCAN single point, 2 runs (24 atoms): 20 s (16 k-points) and 89 s (5×5×5 k-mesh) on 4 vCPUs (Intel Xeon).", "Our DFT code, r²SCAN relaxation, 2 runs (24 atoms, 4 steps): 18 s (4×4×4 k-mesh) and 19 s (3×3×3 k-mesh) on 16 vCPUs (Intel Xeon).", "Our DFT code, r²SCAN DFPT electron–phonon coupling with its ground state, Boltzmann resistivity and Eliashberg equations (24 atoms, 32 k-points, 4-point q-mesh, 864-point fine k- and q-mesh): 6.3 h on 60 vCPUs (Intel Xeon).", "Together these used 379 vCPU-hours."]}}